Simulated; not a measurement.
{"formula": "SrMn2AsP", "space_group": "I4mm", "property": "altermagnetism and spin splitting", "method": {"name": "r²SCAN", "program": "dft", "known_error": "Its classing of a given order agreed with a second analysis for all 137 antiferromagnets in our tests, and r²SCAN overstated the largest splitting by 40% in the one metal that we set against photoemission (Yang et al., arXiv:2405.12575)."}, "notes": ["In the calculated order, spins are opposed in all of the Mn–Mn pairs at 2.85 Å and in none at 4.03 Å. The real crystal's pattern can be another.", "The remaining notes are on the crystal's structure and ground state.", "r²SCAN can choose the wrong magnetic order, or give one to a crystal that really has none."], "caution": "The crystal's structure or ground state is in some doubt; see the notes after the results.", "structure": {"cell": {"a": 4.025, "c": 12.824}, "sites": [["Sr", "2a", 0, 0, 0], ["Mn", "4b", 0, 0.5, 0.2427], ["As", "2a", 0, 0, 0.3618], ["P", "2a", 0, 0, 0.6361]], "relaxed_in": "r²SCAN", "starting_structure": "a calculated one from the Open Quantum Materials Database"}, "values": {"is_altermagnet": true, "largest_spin_moment_within_a_sphere_μB": 3.73, "wave_type": "d", "mean_splitting_in_the_top_1_eV_of_filled_states_eV": 0.064, "mean_splitting_in_the_bottom_1_eV_of_empty_states_eV": 0.052, "largest_splitting_in_those_filled_states_eV": 0.203, "is_clearly_below_other_sorts_of_order": true, "best_other_order_less_best_altermagnet_meV_per_magnetic_atom": 26}, "ground_state": {"method": "r²SCAN", "program": "dft", "energy_above_hull_meV_per_atom": 6, "magnetic_order": "antiferromagnetic"}, "notes_on_the_results": {"notes": ["It is an altermagnet, of d-wave type. No translation or inversion takes one spin's atoms to the other's, but a fourfold rotation does. So the two spins' bands are split, with a sign that changes across two surfaces through Γ. Of the orders that were searched, the best that isn't an altermagnet lies 26 meV per Mn higher. That compares the best order of each sort on the structure and k-points of the search's rougher runs, and so leaves out what each gains by relaxing. The two oppose about the same shares of the near pairs of spins, so a list of orders by those shares may show them as one. An order that alternates from cell to cell is no altermagnet. For each of the 3 distinct ways to double the cell, the one that is most like this order was also run, with no atom moved from this order's own relaxed structure. The lowest of those, which alternates across the (001) planes, lies 26 meV per Mn higher. The energy that is given for the best other order counts the lowest of the doubled cells too.", "The splittings leave out spin–orbit coupling, and are between each band and the same band of the other spin at its k-point. A mean splitting is over a mesh of 1,009 k-points that is skewed to keep off the planes where symmetry allows no splitting. The largest splitting found in the top 1 eV of the filled states is 0.20 eV, between −0.84 and −0.63 eV from the valence top, at a point near k = (0.44, 0, 0.06). Bands are paired in order of energy, which understates a splitting where they cross. Here k is in the reciprocal axes of the conventional cell.", "The remaining notes are on the crystal's structure and ground state.", "Without a U, the gap in r²SCAN of a compound with moments on an open d shell can be several times too narrow."]}, "run_times": {"this_property": ["r²SCAN single point with band energies (5 atoms, 400 k-points, bands at 504 k-points, spin-polarised): 9 s on 16 vCPUs (AMD EPYC).", "r²SCAN single point, 3 runs (spin-polarised): from 19 s (5 atoms, 288 k-points) to 24 s (10 atoms, 144 k-points) on 4 vCPUs (AMD EPYC), summing to 63 s.", "r²SCAN single point (10 atoms, 144 k-points, spin-polarised): 10 s on 16 vCPUs (AMD EPYC).", "Together these used 9.3 vCPU-minutes."]}}